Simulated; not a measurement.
{"formula": "MgZr5P6", "space_group": "C2/m", "property": "relaxed structure and formation energy", "method": {"name": "r²SCAN", "program": "our DFT code", "known_error": "On compounds other than oxides and halides in our tests, it missed measured formation enthalpies by 0.06 eV per atom and volumes by 1.6% on average. Its competing phases and elements may have used any of our builds. Put on one zero, their energies agreed within 0.13 meV per atom in nine of ten, but about one magnetic run in fifty ended in another state."}, "notes": ["A learned potential took the relaxation's first steps, and DFT finished it. No distortion of lower symmetry was looked for, except any that an order of spins or orbitals brings, so the crystal may be unstable against one.", "The hull is built from a list of measured and predicted phases of these elements, in the same method. Most of those were relaxed by a learned potential and then loosely by DFT, which in a few left the potential's cell as it was.", "In our tests the cohesive energies of 22 transition metals missed by 0.4 eV per atom on average, and a compound carries its elements' errors in proportion.", "The states at the Fermi level are averaged over about 0.1 eV.", "A label such as Zr1 counts that element's sites, in the structure's order.", "The formation energy is relative to hcp Mg, ω-Zr (lower in r²SCAN than its usual form) and black P (measured enthalpies usually start from red P or else from white P, which lies higher).", "Our list of phases has no other structure of this formula, so none was compared."], "values": {"formation_energy_eV_per_atom": -1.389, "energy_above_hull_meV_per_atom": 29, "cohesive_energy_eV_per_atom": 5.6, "band_gap_eV": 0.0, "states_at_fermi_level_per_eV_per_atom": 0.34, "unenhanced_sommerfeld_coefficient_mJ_per_K2_per_mol_of_atoms": 0.8, "density_g_per_cm3": 4.96, "volume_Å3_per_atom": 18.59, "magnetic_order": "none", "dimensions_of_bonding": 3, "is_polar": false, "nearest_neighbours_Å": {"Mg–P": 2.62, "Zr–P": 2.63}, "neighbours": {"Mg": "6 P (2 at 2.62 and 4 at 2.64 Å) [MgP₆ octahedron]", "Zr1": "6 P (4 at 2.64 and 2 at 2.67 Å) [ZrP₆ octahedron]", "Zr2": "6 P (2 at 2.63, 2 at 2.65 and 2 at 2.66 Å) [ZrP₆ octahedron]", "Zr3": "6 P (2 at 2.63, 2 at 2.64 and 2 at 2.68 Å) [ZrP₆ octahedron]", "P1": "1 Mg at 2.62 Å and 5 Zr (4 at 2.63 and 1 at 2.67 Å)", "P2": "1 Mg at 2.64 Å and 5 Zr at 2.64 to 2.68 Å"}, "shortest_distances_of_other_pairs_Å": {"Zr–Zr": 3.68, "Mg–Zr": 3.73}, "lowest_mixture_of_other_formulas": [{"formula": "ZrP", "space_group": "P6_3/mmc", "share_of_atoms": 0.833, "formation_energy_eV_per_atom": -1.557, "structure_is_from": "the Materials Project"}, {"formula": "Mg3P2", "space_group": "Ia-3", "share_of_atoms": 0.125, "formation_energy_eV_per_atom": -0.824, "structure_is_from": "the Materials Project"}, {"formula": "MgP4", "space_group": "P2_1/c", "share_of_atoms": 0.042, "formation_energy_eV_per_atom": -0.399, "structure_is_from": "the Materials Project"}], "energy_above_that_mixture_meV_per_atom": 29}, "structure": {"cell": {"a": 6.49, "b": 11.231, "c": 6.491, "beta": 109.45}, "sites": [["Mg", "2a", 0, 0, 0], ["Zr", "2d", 0, 0.5, 0.5], ["Zr", "4g", 0, 0.3345, 0], ["Zr", "4h", 0, 0.164, 0.5], ["P", "4i", 0.2486, 0, 0.7533], ["P", "8j", 0.2491, 0.1658, 0.2501]], "relaxed_in": "r²SCAN", "before_relaxation": {"source": "a calculated one from the Alexandria database", "space_group": "C2/m", "cell": {"a": 6.496, "b": 11.228, "c": 6.512, "beta": 109.4}, "sites": [["Mg", "2a", 0, 0, 0], ["Zr", "2d", 0, 0.5, 0.5], ["Zr", "4g", 0, 0.3342, 0], ["Zr", "4h", 0, 0.1647, 0.5], ["P", "4i", 0.2476, 0, 0.7536], ["P", "8j", 0.2484, 0.1653, 0.2495]]}}, "repeats": [{"of": "relaxation and ground state", "report": ["VASP relaxed MgZr₅P₆ again in r²SCAN, from our DFT code's structure but with its own starting spins, with VASP's own PAW files and energies of the elements. Our DFT code's values are in brackets.", "It has space group C2/m, with a = 6.482 Å (6.490 Å), b = 11.232 Å (11.231 Å), c = 6.493 Å (6.491 Å), β = 109.47° (109.45°), and no atom shifted by more than 0.006 Å within the cell.", "Formation energy: −1.389 eV per atom (−1.389).", "Volume: 18.57 Å³ per atom (18.59).", "Gap: 0.00 eV (0.00)."], "run_times": {"this_calculation": ["The learned potential PET-OMat, finite-difference Hessian to precondition DFT's relaxation, 2 runs (12 atoms): 14 to 18 s each on 4 vCPUs (Intel Xeon)."]}}], "notes_on_the_results": {"notes": ["Through its 6 P, Mg shares edges with 12 Zr, and corners with 6 Zr. Through their 6 P, Zr1 and Zr3 each share edges with 2 Mg and 10 Zr, and corners with 2 Mg and 4 Zr (Zr–P–Zr 179°). Through its 6 P, Zr2 shares edges with 3 Mg and 9 Zr, and corners with 6 Zr (Zr–P–Zr 179°).", "No lower state came from starting with parallel spins."]}, "run_times": {"relaxation_and_ground_state": ["The learned potential PET-MAD, first guess at the structure, which DFT may not use (12 atoms): 21 s on 4 vCPUs (Intel Xeon).", "Our DFT code, r²SCAN single point, 2 runs (12 atoms): 10 s (160 k-points, light settings) and 15 s (36 k-points, spin-polarised) on 4 vCPUs (AMD EPYC).", "Our DFT code, r²SCAN single point, 3 runs (12 atoms): from 8 s (160 k-points, spin-polarised, light settings) to 10 s (448 k-points) on 16 vCPUs (AMD EPYC), summing to 27 s.", "Our DFT code, r²SCAN relaxation, 2 runs (12 atoms, 4 steps): 14 s (192 k-points) and 18 s (448 k-points) on 16 vCPUs (AMD EPYC).", "Our DFT code, r²SCAN single point with band energies (12 atoms, 6×6×6 k-mesh, bands at 282 k-points): 13 s on 16 vCPUs (AMD EPYC).", "Together these used 22 vCPU-minutes."]}}